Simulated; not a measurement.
{"step": "AlH2(iPr-amd)* → AlH(iPr-amd)* + H*", "abbreviations": {"iPr-amd": "N,N'-diisopropylacetamidinate, C8H17N2"}, "face": "θ-CuAl₂(001)", "about": "Part of a network of reactions for the thermal atomic layer deposition of CuAl2 on itself. The slab was cut from the crystal at rev-vdW-DF2's lattice (a = 6.044, c = 4.870 Å), and is 7.1 Å thick, with its lowest 55% of atoms held and Al outermost. In rev-vdW-DF2 it had the lowest surface energy of 29 endings of 9 low-index faces that aren't polar, each in its smallest cell, at chemical potentials midway between those of the film's equilibria with its two neighbouring solids. In rev-vdW-DF2's tests of this slab with Cl, CO and an adatom, a finer k-mesh than the energies' moved an energy of adsorption by up to 0.07 eV (5.8%), a wider cell (where the site was the same) by 0.02 eV (1.8%), and more held layers by 0.10 eV (8.0%), where the percentages are of those energies' mean size. The film is taken to be this form of the crystal, though it may grow in another, or be amorphous.", "method": "Plane-wave PAW DFT in our DFT code. rev-vdW-DF2 made the structures and vibrations, from starts that learned potentials proposed, and r²SCAN+rVV10, optB88-vdW and RPBE are single points on those structures. optB88-vdW is close kin to rev-vdW-DF2, so their agreement shows little, and RPBE has no dispersion, so it binds large fragments too weakly. A star marks what is adsorbed. Each fragment is alone in its cell on a clean face, where a film that grows is crowded and rough. Energies are electronic, with no zero-point energy unless they say so. The slab is Al80Cu30, with its lowest 60 atoms held, in a cell of 1.83 nm² by 27.5 Å, with a dipole correction. Its k-mesh is 2×2 shifted for structures and 3×3 for energies, which are extrapolated from a Gaussian smearing of 0.2 eV. Each energy had a search for lower electronic states. rev-vdW-DF2's also tested for a magnet, and the other methods have spin only where it found one. Wavenumbers are with the slab held still, so by the reduced mass the stretch of a bond to one of its atoms is too low, by up to about half where that atom is much the lighter. Reactants and products are each at their lowest found, and apart, from runs that aren't among those timed here. Free molecules and solids were relaxed in rev-vdW-DF2 too, in cells and meshes of their own, and each method has one cutoff for them and the slab. Atoms count as bonded within 1.22 times the sum of their covalent radii plus 0.1 Å, and hollows of different stacking aren't told apart.", "search": "The learned potential PET-MAD began 18 scans and 40 guesses with the bonds half made, and refined the lowest, which it also tried at 24 other places. Another learned potential climbed from 32 copies of the lowest tops. DFT tried 3 of the lowest paths, and a lower one may exist. Moves between sites and conformers are taken to be faster than the step. One calculator jumped between all these structures, which is the likely cause of any warning on its trajectory's energy.", "known_errors": ["Against 15 barriers of small molecules on Ru, Rh, Ir and NiAl, derived from measurements (three are those of functionals that match molecular beams, one of them RPBE), the mean absolute error was 0.41 eV (46% of the mean size) in rev-vdW-DF2, 0.50 (55%) in r²SCAN+rVV10, 0.35 (39%) in optB88-vdW and 0.16 (18%) in RPBE. On average rev-vdW-DF2 put the 7 from the gas 0.56 eV (77%) too low, the 5 splittings on the surface 0.29 eV (31%) too low and the 3 recombinations 0.28 eV (22%) too high. In rev-vdW-DF2, 29 differences between them of over 0.2 eV (0.87 on average) were 58% off, and 86% had the right sign. So rev-vdW-DF2 missed our pass mark (0.2 eV and 25%, with differences under 50% off and 85% right in sign). RPBE met it. Trends between faces are barely tested. No measured case had a halogen, a precursor or a large ligand, or was on Mo or a silicide.", "In all 26 whole reactions that were checked against tabulated enthalpies (of metal halides, carbonyls and RuO₄), all four methods put the way from the gaseous precursor to the film too far uphill, by a mean 1.6 to 1.9 eV a molecule (47% to 57% of the mean size). Their spread doesn't show this error, and how it's shared among the steps is unknown.", "A random 162 steps were searched again on PET-MAD alone, about three times as hard and from another seed. In rev-vdW-DF2 its top was over 0.1 eV lower (about 14% of a typical barrier) in 24, and that much higher in 11. Only 10 of the lower ones were converged saddles that lead to the products, and those were at most 0.5 eV lower.", "As a test of the program alone, VASP made r²SCAN+rVV10 single points on the same structures for 1099 steps of smaller fragments without spin. Its barriers differed from our DFT code's by a mean 0.004 eV (0.6% of their mean size), and by at most 0.03."], "outcome": "The top is a saddle that was converged on DFT's forces, with a negative curvature along its mode. DFT relaxations from its two sides gave the structures before and after it. Those could stop at 0.05 eV/Å, so either may be a shelf and no true minimum.", "top_above_the_reactants_eV": {"rev-vdW-DF2": 0.58, "r²SCAN+rVV10": 0.83, "optB88-vdW": 0.53, "RPBE": -0.44, "range": "1.27 eV, 213% of their mean size (0.30 eV without RPBE)"}, "top_above_the_free_molecule_eV": {"rev-vdW-DF2": -1.28, "r²SCAN+rVV10": -1.38, "optB88-vdW": -1.37, "RPBE": -0.34, "range": "1.04 eV, 95% of their mean size (0.10 eV without RPBE)", "signs": "agree"}, "reaction_energy_eV": {"rev-vdW-DF2": 0.27, "r²SCAN+rVV10": 0.7, "optB88-vdW": 0.11, "RPBE": 0.12, "range": "0.59 eV, 197% of their mean size (0.59 eV without RPBE)", "signs": "agree"}, "rates": {"about": "By transition-state theory, at kT/h over the highest in free energy of the top and the two sides, with no tunnelling, diffusion or count of equivalent paths. Where two fragments meet, a constant is per site, and is to be multiplied by both coverages. The adsorbate's atoms vibrate harmonically on a rigid slab, with imaginary modes and those under 50 cm⁻¹ raised to that, which understates the entropy of what is loosely bound.", "°C": [200, 300, 400], "forward": {"rev-vdW-DF2_zero_point_change_to_the_top_eV": 0.0, "rev-vdW-DF2_prefactor_over_the_top_at_300_°C_per_s": "1.4e+15", "log10_rate_constant_per_s": {"rev-vdW-DF2": [8.9, 10.1, 10.9], "r²SCAN+rVV10": [6.1, 7.8, 8.9], "optB88-vdW": [9.4, 10.5, 11.3], "RPBE": [12.7, 13.0, 13.1], "range": [6.6, 5.2, 4.2], "range_without_RPBE": [3.3, 2.7, 2.4]}}, "backward": {"rev-vdW-DF2_zero_point_change_to_the_top_eV": 0.05, "rev-vdW-DF2_prefactor_over_the_top_at_300_°C_per_s": "4.1e+14", "log10_rate_constant_per_s": {"rev-vdW-DF2": [10.8, 11.5, 12.0], "r²SCAN+rVV10": [12.6, 13.0, 13.1], "optB88-vdW": [9.6, 10.6, 11.2], "RPBE": [13.0, 13.1, 13.1], "range": [3.4, 2.5, 1.9], "range_without_RPBE": [3.0, 2.4, 1.9]}}, "from_the_gas": {"about": "Of an ideal gas that is trapped at every collision, and then either leaves or takes this step, on 15 sites a nm².", "collisions_per_site_and_s_at_10_Pa": [6200.0, 5600.0, 5200.0], "log10_chance_per_collision": {"rev-vdW-DF2": [0.0, 0.0, 0.0], "r²SCAN+rVV10": [0.0, 0.0, 0.0], "optB88-vdW": [0.0, 0.0, 0.0], "RPBE": [-10.0, -9.5, -9.1], "range": [10.0, 9.5, 9.1], "range_without_RPBE": [0.0, 0.0, 0.0]}}}, "in_rev-vdW-DF2": {"apart": {"AlH2(iPr-amd)*": "Al to 4 Al and 1 Cu; C to 1 Al; N to 1 Al (×2); H to 1 Al (×2)", "AlH(iPr-amd)*": "Al to 2 Al; C to 1 Al; N to 1 Al (×2)", "H*": "H to 1 Al"}, "along_the_path": {"before": {"eV_against_the_top_on_the_structures_mesh": -0.34, "parting_Al1–H30_Å": 1.79, "bonded": "Al to 3 Al; H to 1 Al (×2)"}, "top": {"eV_against_the_top_on_the_structures_mesh": 0.0, "parting_Al1–H30_Å": 2.88, "bonded": "Al to 3 Al; H to 1 Al (×2)"}, "after": {"eV_against_the_top_on_the_structures_mesh": -0.04, "parting_Al1–H30_Å": 3.63, "bonded": "Al to 3 Al; H to 1 Al (×2)"}}, "at_the_top": {"bonds_to_the_slab_Å": {"Al1–Al(s)": [2.68, 2.69, 2.91], "H29–Al(s)": [1.75], "H30–Al(s)": [1.63]}, "own_bonds_Å": {"Al1–C6": 2.36, "C2–C6": 1.5, "Al1–N7": 1.92, "C6–N7": 1.35, "N7–C8": 1.46, "C8–C10": 1.53, "C8–C14": 1.53, "Al1–N18": 1.94, "C6–N18": 1.34, "N18–C19": 1.46, "C19–C21": 1.53, "C19–C25": 1.53, "Al1–H29": 1.74}, "bader_charge_e": -0.99, "bader_charges_e": {"Al1": 1.46, "C2": 0.02, "C6": 0.97, "N7": -1.36, "C8": 0.39, "C10": 0.02, "C14": 0.02, "N18": -1.36, "C19": 0.39, "C21": 0.02, "C25": 0.02}, "work_function_eV": {"clean": 4.06, "with_it": 3.32}, "largest_move_of_a_slab_atom_Å": 0.43, "wavenumbers_cm-1": "25i 27 37 40 62 69 80 89 99 112 156 166 193 211 230 236 242 261 275 283 373 393 399 416 424 460 480 492 539 568 586 669 786 824 863 898 901 916 921 926 1004 1010 1073 1109 1116 1125 1149 1160 1213 1239 1300 1301 1310 1329 1339 1344 1346 1350 1365 1367 1406 1426 1428 1431 1436 1438 1444 1448 1450 1454 1457 1499 1648 2851 2903 2933 2934 2937 2941 2957 3002 3003 3005 3007 3010 3011 3012 3014 3017 3086", "structure_Å": "Al1 0.00 0.00 2.17; C2 0.63 0.87 5.87; H3 0.24 1.84 6.16; H4 0.19 0.10 6.53; H5 1.72 0.87 6.04; C6 0.34 0.56 4.43; N7 0.52 -0.66 3.90; C8 0.96 -1.85 4.63; H9 1.53 -1.52 5.51; C10 1.89 -2.68 3.74; H11 1.36 -3.02 2.84; H12 2.25 -3.56 4.29; H13 2.76 -2.09 3.42; C14 -0.25 -2.67 5.09; H15 -0.82 -3.02 4.21; H16 -0.92 -2.08 5.72; H17 0.08 -3.55 5.66; N18 -0.10 1.41 3.50; C19 -0.40 2.83 3.60; H20 -0.63 3.12 2.56; C21 0.79 3.69 4.04; H22 1.67 3.46 3.42; H23 1.06 3.54 5.09; H24 0.56 4.76 3.90; C25 -1.67 3.11 4.42; H26 -1.53 2.89 5.49; H27 -2.50 2.49 4.05; H28 -1.96 4.16 4.32; H29 -1.70 -0.20 1.86; H30 -0.82 -2.75 1.85; Al(s) 0.82 1.90 0.12; Al(s) -1.68 -0.30 0.11; Al(s) 1.10 -1.11 -0.02; Al(s) -0.98 -3.37 0.35"}}, "notes": ["Whatever has over nine atoms other than H is in a wider cell than the rest. Each energy is taken against its own cell's clean slab.", "In RPBE the reactant lies above the free molecule at this structure, so that method's rates here mean little.", "No barrier was sought between the gas and its adsorbed state.", "In RPBE the top lies below the reactants or the products, so the barrier is only the rise to the higher of those."], "run_times": ["a search for a fragment's poses with the learned potential PET-MAD (140 atoms): 1,226 s on 16 vCPUs (AMD EPYC).", "a search for a step's saddles with the learned potential PET-MAD (140 atoms): 2,095 s on 16 vCPUs (Intel Xeon).", "rev-vdW-DF2 search for a saddle and its ends in our DFT code, with the learned potential PET-MAD choosing the steps, 2 runs (140 atoms): 804 to 1,215 s each on 16 vCPUs (AMD EPYC, Intel Xeon).", "rev-vdW-DF2 relaxation of a slab in our DFT code (110 atoms): 31 s on 16 vCPUs (AMD EPYC).", "rev-vdW-DF2 single point on a slab in our DFT code, with a search for lower electronic states, 3 runs (110 to 140 atoms): 26 to 293 s each on 16 vCPUs (AMD EPYC).", "r²SCAN+rVV10 single point on a slab in our DFT code, with a search for lower electronic states, 2 runs (110 to 140 atoms): 165 to 251 s each on 16 vCPUs (AMD EPYC).", "optB88-vdW single point on a slab in our DFT code, with a search for lower electronic states, 2 runs (110 to 140 atoms): 61 to 123 s each on 16 vCPUs (AMD EPYC, Intel Xeon).", "RPBE single point on a slab in our DFT code, with a search for lower electronic states, 2 runs (110 to 140 atoms): 47 to 72 s each on 16 vCPUs (AMD EPYC).", "searches for saddles and their ends with a learned potential, and not DFT (140 atoms): 24 s on one shared H100.", "rev-vdW-DF2 force constants of an adsorbate by finite differences in our DFT code, 5 runs (140 atoms): 966 to 2,612 s each on 16 vCPUs (AMD EPYC, Intel Xeon)."]}